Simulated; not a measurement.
{"property": "XPS core-level shifts at a defect", "host": "bulk 2H-MoS₂", "formula": "MoS2", "space_group": "P6_3/mmc", "defect": "a vacancy of S next to a vacancy of S", "symbol": "v_S–v_S(0)", "charge": 0, "series": ["Core-level shifts of the host's atoms around native defects in bulk 2H-MoS₂"], "method": "Every value is calculated by DFT, and not measured, in the plane-wave PAW program VASP 6.6.1. The cell has 120 sites, on the measured lattice (Physical Review B 65, 0921051, 2002), with one mean-value k-point, a cutoff of 320 eV and the PAW files Mo_sv and S_GW. The start is the lowest state of this charge in an earlier search of many sites, shapes and spins, in r²SCAN and HSE06. Its relaxation is in the meta-GGA r²SCAN, as a closed shell. That state's bonds, charges and core levels are used to choose at most three atoms, within 5.5 Å of the defect. On that structure, r²SCAN, the screened hybrid HSE06 and the GGA PBEsol give each one's binding energy as the difference of two total energies (ΔSCF), without and with a whole core hole. Its electron leaves the cell, the valence electrons relax, and the atoms and the other core electrons are held. The hole has no spin, and there is no spin–orbit coupling. Such an energy holds a constant of the PAW file, so only its shift is given, from a reference in the same supercell. Our own code aligns each cell with the perfect one by its far atoms' core levels, and takes out the potential of a charged defect's images, as Kumagai and Oba's point charges (Phys. Rev. B 89, 195205) in the crystal's calculated static permittivity. Bader charges are from critic2, with the smooth valence density summed in the whole density's basins, so they can differ from all-electron ones. The warm-ups start from neutral atoms' density, which in a charged cell draws a harmless warning from VASP's mixer (BRMIX).", "definitions": "A positive shift is to a higher binding energy. It's that between two peaks of one sample, with one Fermi level, in the limit of few defects. A defect that moves the Fermi level also moves all the peaks together, which isn't counted. A charged defect's own potential is counted, with no screening by free carriers or by a nearby defect of the other sign. The initial-state part is from the Kohn–Sham core level in the ground state, and the screening part is the rest, which is negative where the electrons screen the hole better than at the reference. The final state is the one that an SCF with a closed shell reached, and there are no satellites, widths or intensities. Few atoms lie beside a dilute defect, so a shift doesn't show that its peak could be seen. A small v is a vacancy.", "lab_check": "This method missed its lab check, whose mark was a mean miss of 25%. On 36 shifts of a host's atom with one or two known bonds changed, r²SCAN's mean miss was 0.63 eV, or 56% of the measured shifts' mean size (59% in HSE06 and 52% in PBEsol). Of the 34 that were measured at 0.3 eV or more, it gave 33 the right sign and 1 almost no shift, but it gave the smaller shift of Si–H in silicon the wrong sign. All are lines of O, C, Si, Ge or As, so no metal's line was checked, and none was measured at a lone defect in a bulk crystal. They are of the same bond at a surface, at an interface or in a film, where its strain, screening and charge differ. Our shift was too large in 13 of the 14 where our defect was charged (mostly O–H), and too small in 15 of the 22 where it was neutral. On 6 shifts between two forms of a guest, mostly in heavily doped or implanted samples, r²SCAN's mean miss was 2.55 eV (89%), with every sign right. Most of that miss is from two shifts in SiO₂ between forms of opposite charge, which it made about 2.5 times too large.", "known_error": "In our tests in r²SCAN, a cell about twice as large moved 35 shifts at 16 charged defects by a mean 0.02 eV (1.5% of their mean size) and at most 0.08, and 12 shifts at 6 neutral ones by a mean 0.04 eV (6%) and at most 0.15, at a deep defect in silicon. A cutoff of 600 eV with harder PAW files for the light elements moved 20 shifts by a mean 0.01 eV (0.7%). Like atoms' core levels in the perfect cells differ by up to 0.04 eV, and mostly by under 0.01, so a shift of under 0.1 eV means little. Searching 61 defects again, with three times the random moves, found a lower state at 7 of their 183 stable charges (4%).", "notes": ["Any electrons in the empty site are counted in its neighbours' Bader charges, and can be shared out unevenly among like atoms, so only their sum is reliable.", "In our test on one pair of gas molecules, the frozen core of this PAW file for Mo made the Mo 3d shift 7% larger than all-electron ΔSCF's in PySCF.", "In our tests on a few gas molecules, the frozen core of this PAW file for S made S 2p shifts about 6% larger than all-electron ΔSCF's in PySCF."], "lines": [{"line": "Mo 3d", "atom": "Mo1", "which": "the Mo whose bonds the defect changes most, or one of several such, which is on or near a site of its own, 2.3 Å from the nearest part of the defect", "neighbours_in_r²SCAN": "4 S at 2.39 Å and 2 Mo at 2.85 Å", "Bader_charge_in_r²SCAN_e": 0.89, "against": "the line of Mo in the perfect crystal", "note": "With the hole the lowest empty level lies only 0.17 eV in PBEsol above the highest filled one, at this k-point. So some charge may have fallen towards that hole, or another final state may lie close by, and this shift is less sure.", "shift_eV": {"r²SCAN": -0.15, "HSE06": -0.1, "PBEsol": -0.16}, "agreement_between_methods": "The three methods don't settle the sign, as at least one is within 0.1 eV of zero. They span 0.06 eV, or 44% of their mean size.", "parts_in_r²SCAN_eV": {"initial_state": -0.03, "screening": -0.12}, "alignment_and_images_included_in_r²SCAN_eV": -0.18, "reference_sites_in_r²SCAN": [{"neighbours": "6 S at 2.40 Å", "Bader_charge_e": 1.24}]}, {"line": "S 2p", "atom": "S8", "which": "of the S at and around the defect, the one with the largest initial-state shift, which is on or near a site of its own, 3.1 Å from the nearest part of the defect", "neighbours_in_r²SCAN": "3 Mo at 2.38 to 2.44 Å", "Bader_charge_in_r²SCAN_e": -0.62, "against": "the line of S in the perfect crystal", "shift_eV": {"r²SCAN": 0.07, "HSE06": 0.08, "PBEsol": 0.06}, "agreement_between_methods": "The three methods agree that it's within 0.1 eV of zero. They span 0.02 eV.", "parts_in_r²SCAN_eV": {"initial_state": 0.11, "screening": -0.04}, "alignment_and_images_included_in_r²SCAN_eV": -0.18, "reference_sites_in_r²SCAN": [{"neighbours": "3 Mo at 2.40 Å", "Bader_charge_e": -0.62}]}], "structure_in_r²SCAN": {"shape": "A 3-fold site of S is empty. A 3-fold site of S is empty. The two empty sites are 3.11 Å apart.", "largest_force_eV_per_Å": 0.02, "triplet_above_the_closed_shell_at_this_structure_and_k_point_eV": 0.72, "nearest_and_most_shifted_atoms": {"columns": "atom, x, y and z (Å from the defect's middle), Bader charge (e), and initial-state shift (eV; Mo 3d and S 2p) from its own site in the perfect crystal, or for one of the defect's own atoms from its reference", "rows": ["Mo1 -0.002 -1.641 0.000 +0.89 -0.03", "Mo2 1.430 0.827 -0.001 +0.90 -0.03", "Mo3 -1.432 0.827 0.000 +0.90 -0.02", "S4 1.512 -2.645 1.548 -0.62 +0.09", "S5 1.512 -2.646 -1.548 -0.62 +0.10", "S6 -1.515 -2.644 1.548 -0.62 +0.10", "S7 -1.514 -2.645 -1.548 -0.62 +0.10", "S8 1.539 2.635 1.548 -0.62 +0.11", "S9 1.539 2.635 -1.550 -0.62 +0.11", "S10 -1.540 2.637 -1.550 -0.62 +0.11", "S11 -1.541 2.638 1.548 -0.62 +0.11", "S12 3.060 0.020 1.547 -0.62 +0.10", "S13 3.061 0.019 -1.548 -0.62 +0.10", "S14 -3.062 0.021 -1.547 -0.62 +0.10", "S15 -3.062 0.021 1.547 -0.62 +0.10", "S16 -1.578 0.909 4.606 -0.62 -0.01"]}, "primitive_cell_Å": ["3.1690 0.0000 0.0000", "-1.5845 2.7444 0.0000", "0.0000 0.0000 12.3240"], "supercell_matrix": [[4, 0, 0], [0, -1, -1], [3, 5, 0]], "nearest_image_Å": 12.7}, "run_times": ["r²SCAN relaxation in VASP, with core levels and a triplet's single point (118 atoms): 359 s on 16 vCPUs (AMD EPYC).", "r²SCAN relaxation of the perfect cell in VASP, with core levels (120 atoms): 196 s on 16 vCPUs (AMD EPYC).", "r²SCAN single point in VASP, and its Bader charges in critic2, 2 runs (118 to 120 atoms): 137 to 166 s each on 16 vCPUs (AMD EPYC).", "r²SCAN single points without a core hole and with each, in VASP, from a semilocal warm-up, 3 runs (118 to 120 atoms): 333 to 651 s each on 16 vCPUs (AMD EPYC, Intel Xeon).", "HSE06 single point without a core hole, in VASP, from a semilocal warm-up, 2 runs (118 to 120 atoms): 542 to 1,398 s each on 16 vCPUs (AMD EPYC, Intel Xeon).", "HSE06 single point with a core hole, in VASP, from a semilocal warm-up, 4 runs (118 to 120 atoms): 765 to 1,343 s each on 16 vCPUs (AMD EPYC).", "PBEsol single points without a core hole and with each, in VASP, from a semilocal warm-up, 3 runs (118 to 120 atoms): 154 to 343 s each on 16 vCPUs (AMD EPYC).", "PBEsol single point without a core hole, in VASP, from a semilocal warm-up (120 atoms): 152 s on 16 vCPUs (AMD EPYC)."]}